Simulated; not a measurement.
{"formula": "Sc6BiAs2Se3", "space_group": "C2/m", "property": "plasma frequency and Fermi velocity", "method": {"name": "r²SCAN", "program": "The DFT code and BoltzTraP2 26.3.1", "known_error": "In our tests on 28 metals, its plasma frequencies missed the measured ones by 13% in the median and were mostly too high, most of all in the magnets Fe and FeSn, at 1.7 and 2.6 times the measured."}, "notes": ["BoltzTraP2 interpolated the bands from 14418 irreducible k-points. The sums over the Fermi surface are at 300 K, without spin–orbit coupling. The plasma frequency is Drude's, unscreened. All electrons are taken to have one mean free path λ, which isn't calculated. Correlations that make electrons heavier are left out."], "structure": {"cell": {"a": 17.138, "b": 3.921, "c": 7.916, "beta": 103.06}, "sites": [["Sc", "4i", 0.1717, 0, 0.5765], ["Sc", "4i", 0.1741, 0, 0.1049], ["Sc", "4i", 0.4941, 0, 0.7294], ["Bi", "2a", 0, 0, 0], ["As", "4i", 0.3324, 0, 0.6634], ["Se", "2c", 0, 0, 0.5], ["Se", "4i", 0.336, 0, 0.166]], "relaxed_in": "r²SCAN", "starting_structure": "a calculated one from the Alexandria database"}, "values": {"plasma_frequency_eV": 3.27, "rms_fermi_velocity_1e5_m_per_s": 4.53, "resistivity_times_mean_free_path_1e-16_ohm_m2": 22.0, "lowest_plasma_frequency_eV": 2.45, "highest_plasma_frequency_eV": 3.75, "resistivity_times_mean_free_path_along_best_axis_1e-16_ohm_m2": 16.8, "resistivity_times_mean_free_path_along_worst_axis_1e-16_ohm_m2": 36.5}, "ground_state": {"method": "r²SCAN", "program": "dft", "energy_above_hull_meV_per_atom": 40, "magnetic_order": "none"}, "notes_on_the_results": {"notes": ["The plasma frequency is 3.75 eV along a, 3.45 along b and 2.45 normal to the ab plane, with a root mean square of 3.27. On their own k-mesh, these sums have 0.43 states per eV and atom at the Fermi level.", "The resistivity times λ is 16.8 × 10⁻¹⁶ Ω m² along a, 20.1 along b and 36.5 normal to the ab plane, with a harmonic mean of 22.0."]}, "run_times": {"this_property": ["r²SCAN single point with band energies, 20 runs (12 atoms, 200 k-points): from 11 s (bands at 262 k-points) to 2.3 min (bands at 1,802 k-points) on 16 vCPUs, summing to 17 min.", "BoltzTraP2, band interpolation and Boltzmann transport, 4 runs (12 atoms, 5 bands): from 2 s (82 irreducible k-points) to 15 s (1,968 irreducible k-points) on 4 vCPUs (Intel Xeon), summing to 23 s.", "BoltzTraP2, band interpolation and Boltzmann transport, 2 runs (12 atoms, 5 bands): 45 s (4,730 irreducible k-points) and 11 min (14,418 irreducible k-points) on 32 vCPUs.", "Together these used 11 vCPU-hours."]}}